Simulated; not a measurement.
{"formula": "MoCrCo2", "space_group": "P4/mmm", "property": "electric field gradients and quadrupole couplings", "method": {"name": "r²SCAN", "program": "dft", "known_error": "In our tests on 74 crystals, none a known magnet or with a U, 83 quadrupole couplings lay typically 10% from the measured ones, but small ones can be far off, and in four salts with nearly degenerate d orbitals Fe's Mössbauer splittings were mostly 1.6 to 3 times too large."}, "notes": ["The gradients are for atoms at rest. Vzz is the tensor's principal value of largest size. A coupling is the size of eQVzz/h, for the isotope's tabulated quadrupole moment Q (Stone, IAEA, INDC(NDS)-0833, 2021).", "The remaining notes are on the crystal's structure and ground state.", "r²SCAN puts the magnetic metals Cr, Fe and Co too low in energy beside many of their compounds, so one that has been made can seem unstable, most of all where that element is among its competing phases.", "r²SCAN can give a metal moments that are too large, or that the real one lacks, and can choose the wrong order."], "caution": "Some of these results are doubtful; see the notes after them.", "values": {"sites": {"Mo": {"Vzz_1e21_V_per_m2": 0.51, "asymmetry": 0.0, "isotope": "95Mo", "quadrupole_coupling_size_MHz": 0.271, "highest_NQR_line_MHz": 0.081}, "Cr": {"Vzz_1e21_V_per_m2": 0.95, "asymmetry": 0.0, "isotope": "53Cr", "quadrupole_coupling_size_MHz": 3.43, "highest_NQR_line_MHz": 1.71}, "Co": {"Vzz_1e21_V_per_m2": 1.8, "asymmetry": 0.48, "Vzz_axis": "along c", "isotope": "59Co", "quadrupole_coupling_size_MHz": 18.2, "highest_NQR_line_MHz": 3.82}}}, "structure": {"cell": {"a": 3.706, "c": 3.57}, "sites": [["Mo", "1a", 0, 0, 0], ["Cr", "1c", 0.5, 0.5, 0], ["Co", "2e", 0, 0.5, 0.5]], "relaxed_in": "r²SCAN", "starting_structure": "a calculated one from the Alexandria database"}, "ground_state": {"method": "r²SCAN", "program": "dft", "energy_above_hull_meV_per_atom": 195, "magnetic_order": "ferrimagnetic"}, "notes_on_the_results": {"notes": ["By Löwdin's projections, Co's d orbitals hold 7.70 electrons, and dxy + dx²−y² − (dxz + dyz)/2 − dz² is +0.07, with z along the axis of Vzz. These counts move charge from anions to cations, so they compare only between sites with like neighbours, and to about 0.03 electron. A positive imbalance makes Vzz more positive, but uneven p orbitals, which aren't counted, often outweigh it.", "At Mo and Cr, a coarser mesh of k-points may change the gradient by up to a quarter, or by 0.04 × 10²¹ V/m² where it is small.", "The gradients are those of the magnetic state, whose order, uneven filling of the orbitals or slight distortion can give a site a gradient or an asymmetry that the structure's symmetry forbids. Where it makes a site's atoms differ, the largest is given. Vzz runs from +1.02 to +1.80 at Co. An NQR line leaves out the hyperfine field of that order, which would split it."]}, "run_times": {"this_property": ["r²SCAN single point with electric field gradients, 2 runs (8 atoms, spin-polarised): 29 s (1,960 k-points) and 1.8 min (3,872 k-points) on 16 vCPUs.", "r²SCAN single point (8 atoms, 968 k-points, spin-polarised): 2.9 min on 4 vCPUs (Intel Xeon).", "Together these used 48 vCPU-minutes."]}}